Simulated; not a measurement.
{"formula": "TiSi", "space_group": "Pnma", "property": "relaxed structure and ground state", "method": {"name": "revPBE", "program": "dft", "in_general": "The crystal is relaxed with density functional theory in a plane-wave PAW code, using revPBE, a GGA functional, with spin. DFT starts from a learned potential's guess (PET-MAD or PET-OMat) where that lies near the starting structure, and from the starting structure too where the guess goes far. A few collinear magnetic orders are tried wherever a moment survives, and the relaxation keeps the starting symmetry unless such an order lowers it. All this is at 0 K, for perfectly ordered crystals, without zero-point energy, spin–orbit coupling, a Hubbard U or long-range dispersion forces."}, "values": {"volume_Å3_per_atom": 15.15, "density_g_per_cm3": 4.16, "formation_energy_eV_per_atom": -0.749, "band_gap_eV": 0.0, "magnetic_order": "none"}, "structure": {"cell": {"a": 6.573, "b": 3.664, "c": 5.032}, "sites": [["Ti", "4c", 0.1762, 0.25, 0.1286], ["Si", "4c", 0.0441, 0.25, 0.6456]], "relaxed_in": "revPBE", "starting_structure": "a calculated one from the Materials Project", "before_relaxation": {"space_group": "Pnma", "cell": {"a": 6.512, "b": 3.632, "c": 4.993}, "sites": [["Ti", "4c", 0.1757, 0.25, 0.1282], ["Si", "4c", 0.0439, 0.25, 0.6446]]}}, "notes_on_the_results": {"notes": ["Relaxed TiSi: space group Pnma, 8 atoms in the primitive cell, 15.15 Å³ per atom, 4.16 g/cm³", "Neighbours: Ti has 7 Si at 2.58 to 2.78 Å and 6 Ti (2 at 3.22 and 4 at 3.26 Å). Si has 2 Si at 2.42 Å and 7 Ti at 2.58 to 2.78 Å.", "Formation energy: −0.749 eV per atom, from hcp Ti (space group P6_3/mmc) and Si (space group Fd-3m).", "Magnetism: no moments. No lower state came from starting with parallel spins.", "Band gap (revPBE): none, as the valence and conduction bands overlap, by at least 0.40 eV. The density of states at the Fermi level, averaged over about 0.1 eV, is 0.28 per eV per atom."]}, "run_times": {"this_calculation": ["revPBE single point, 5 runs (8 atoms): from 6 s (280 k-points, light settings) to 12 s (700 k-points) on 4 vCPUs (Intel Xeon), summing to 41 s.", "revPBE relaxation (8 atoms, 320 k-points, 5 steps): 14 s on 4 vCPUs (Intel Xeon).", "revPBE relaxation (8 atoms, 700 k-points, 4 steps): 15 s on 16 vCPUs (Intel Xeon).", "revPBE single point with band energies, 3 runs (8 atoms, 360 k-points): from 12 s (bands at 30 k-points) to 16 s (bands at 310 k-points) on 4 vCPUs (Intel Xeon), summing to 41 s.", "revPBE single point with band energies (8 atoms, 360 k-points, bands at 970 k-points): 12 s on 16 vCPUs (AMD EPYC).", "Together these used 14 vCPU-minutes."]}}